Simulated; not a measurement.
{"formula": "CeRu4Sb12", "space_group": "Im-3", "property": "the elastic constants, and the bulk, shear and Young's moduli", "method": {"name": "small strains, starting from the crystal as relaxed in LDA", "program": "our DFT code", "run_in": "LDA", "as_run": ["Our DFT code strained the relaxed crystal, in LDA."], "in_general": "The cell is strained slightly along each independent direction, its atoms are relaxed, and the elastic constants are read from the stresses, in the ground state's own method and magnetic order. The moduli are Hill's means for a dense polycrystal at 0 K. They say how a perfect crystal gives at first, and nothing of when it yields or breaks. Our DFT code, VASP or ABINIT gives the forces and stresses, and our own scripts fit the constants to them. Outside our DFT code they also relax the atoms, and they correct VASP's stress for its cutoff."}, "notes": ["Our DFT code strained the relaxed crystal, in LDA."], "structure": {"cell": {"a": 9.189}, "sites": [["Ce", "2a", 0, 0, 0], ["Ru", "8c", 0.25, 0.25, 0.25], ["Sb", "24g", 0, 0.1577, 0.3387]], "relaxed_in": "LDA", "starting_structure": "a calculated one from the Materials Project"}, "values": {"bulk_modulus_in_GPa": 113, "shear_modulus_in_GPa": 64, "Young's_modulus_in_GPa": 161}, "notes_on_the_results": {"notes": ["Elastic constants in GPa (atoms relaxed under strains of about 1%): C₁₁ = 230, C₁₂ = 54.6, C₄₄ = 51.2.", "A polycrystal, by Hill's mean: bulk modulus 113 GPa, shear modulus 63.7 GPa, Young's modulus 161 GPa, Poisson's ratio 0.26."]}, "run_times": {"this_calculation": ["Our DFT code, LDA relaxation in a fixed cell for the elastic constants, 2 runs (17 atoms, 9×9×9 k-mesh): 3.2 min (4 steps) and 7.8 min (5 steps) on 16 vCPUs."]}}